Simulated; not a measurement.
{"formula": "SrAgAu2Zn", "space_group": "I-4m2", "property": "plasma frequency and Fermi velocity", "method": {"name": "r²SCAN", "program": "The DFT code and BoltzTraP2 26.3.1", "known_error": "In our tests on 28 metals, its plasma frequencies missed the measured ones by 13% in the median and were mostly too high, most of all in the magnets Fe and FeSn, at 1.7 and 2.6 times the measured."}, "notes": ["BoltzTraP2 interpolated the bands from 180 irreducible k-points. The sums over the Fermi surface are at 300 K, without spin–orbit coupling. The plasma frequency is Drude's, unscreened. All electrons are taken to have one mean free path λ, which isn't calculated. Correlations that make electrons heavier are left out."], "structure": {"cell": {"a": 4.243, "c": 12.302}, "sites": [["Sr", "2a", 0, 0, 0], ["Ag", "2c", 0, 0.5, 0.25], ["Au", "4e", 0, 0, 0.3889], ["Zn", "2d", 0, 0.5, 0.75]], "relaxed_in": "r²SCAN", "starting_structure": "a calculated one from the Alexandria database"}, "values": {"plasma_frequency_eV": 5.46, "rms_fermi_velocity_1e5_m_per_s": 8.09, "resistivity_times_mean_free_path_1e-16_ohm_m2": 14.6, "lowest_plasma_frequency_eV": 5.31, "highest_plasma_frequency_eV": 5.76, "resistivity_times_mean_free_path_along_best_axis_1e-16_ohm_m2": 14.0, "resistivity_times_mean_free_path_along_worst_axis_1e-16_ohm_m2": 14.9}, "ground_state": {"method": "r²SCAN", "program": "dft", "energy_above_hull_meV_per_atom": 57, "magnetic_order": "none"}, "notes_on_the_results": {"notes": ["The plasma frequency is 5.31 eV in the ab plane and 5.76 along c, with a root mean square of 5.46. On their own k-mesh, these sums have 0.39 states per eV and atom at the Fermi level.", "The resistivity times λ is 14.9 × 10⁻¹⁶ Ω m² in the ab plane and 14.0 along c, with a harmonic mean of 14.6."]}, "run_times": {"this_property": ["r²SCAN single point with band energies, 3 runs (5 atoms, 400 k-points): from 20 s (bands at 87 k-points) to 35 s (bands at 320 k-points) on 4 vCPUs (AMD EPYC), summing to 84 s.", "BoltzTraP2, band interpolation and Boltzmann transport, 2 runs (5 atoms, 4 bands): 6 s (87 irreducible k-points) and 7 s (180 irreducible k-points) on 4 vCPUs (AMD EPYC).", "Together these used 6.5 vCPU-minutes."]}}